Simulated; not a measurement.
{"formula": "Zn4AsNBr2", "space_group": "I-4", "property": "effective masses", "method": {"name": "r²SCAN without spin–orbit coupling or phonons, as the bare bands' conductivity masses, averaged over each edge's carriers at 300 K", "program": "The DFT code and BoltzTraP2 26.3.1", "known_error": "In our tests against HSE06 with spin–orbit coupling, r²SCAN's mean masses were 8% off for the electrons of 12 semiconductors and 13% off for the holes of nine, which were mostly too light."}, "notes": ["A carrier's mass is the harmonic mean over directions.", "The distance to the next band is the least at one k-point, among the states within 0.1 eV of the edge.", "Spin–orbit coupling splits a degenerate valence top, and can make the holes' density-of-states mass lighter.", "The remaining notes are on the crystal's structure and ground state.", "The gap in r²SCAN is typically 20 to 30% too narrow, by our tests."], "values": {"electron_mass_mₑ": 0.18, "electron_masses_by_direction_mₑ": {"in the ab plane": 0.18, "along c": 0.19}, "electron_density_of_states_mass_mₑ": 0.17, "effective_density_of_conduction_states_at_300_K_per_cm3": 1.8e+18, "conduction_bottom_at": "Γ", "distance_to_the_next_conduction_band_eV": 1.51, "hole_mass_mₑ": 0.89, "hole_masses_by_direction_mₑ": {"in the ab plane": 0.76, "along c": 1.4}, "hole_density_of_states_mass_mₑ": 3.9, "effective_density_of_valence_states_at_300_K_per_cm3": 2e+20, "valence_top_at": "Γ", "distance_to_the_next_valence_band_eV": 0.0}, "structure": {"cell": {"a": 5.612, "c": 10.777}, "sites": [["Zn", "8g", 0.1531, 0.284, 0.1378], ["As", "2a", 0, 0, 0], ["N", "2c", 0, 0.5, 0.25], ["Br", "2b", 0, 0, 0.5], ["Br", "2d", 0, 0.5, 0.75]], "relaxed_in": "r²SCAN", "starting_structure": "a calculated one from the Open Quantum Materials Database"}, "ground_state": {"method": "r²SCAN", "program": "dft", "energy_above_hull_meV_per_atom": 29, "magnetic_order": "none"}, "notes_on_the_results": {"notes": ["Two bands meet at the valence top, to within 5 meV."]}, "run_times": {"this_property": ["r²SCAN single point with band energies, 2 runs (8 atoms, 4×4×4 k-mesh): 16 s (bands at 67 k-points) and 19 s (bands at 104 k-points) on 4 vCPUs (Intel Xeon).", "r²SCAN single point with band energies, 4 runs (8 atoms, 4×4×4 k-mesh): from 11 s to 48 s (both of those: bands at 320 k-points) on 16 vCPUs (Intel Xeon), summing to 1.8 min.", "BoltzTraP2, band interpolation and Boltzmann transport (8 atoms, 4 bands, 691 irreducible k-points): 30 s on 4 vCPUs (AMD EPYC).", "Together these used 33 vCPU-minutes."]}}